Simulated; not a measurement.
{"material": "amorphous AlPO₄ on GaN", "family": "amorphous insulators on GaN and silicon carbide", "design": {"channel": "GaN", "host": "Al", "guest": "P", "share": 0.5, "nitrogen": 0}, "what": "one periodic stack of amorphous AlPO₄ and GaN(0001), with two interfaces", "formula": "Al20Ga120H18N120O89P20", "method": "Quenched from the melt with the learned potential PET-MAD, and partly relaxed in r²SCAN with the channel's inner planes held. The barriers use this stack's line-up, HSE06 edges for the channel, and dielectric-dependent PBE0 edges for the vibrating glass. The channel is two mirrored halves, whose backs are capped with hydrogen and face each other across a gap.", "check_against_measurements": {"summary": "Barriers for holes were compared with 18 photoemission values from three groups, mostly of simple oxides on GaN. A change of insulator within one group's values was 0.63 eV off, against 1.03 eV for predicting no change, but among the metal oxides alone it was hardly better than predicting no change. Barriers for electrons failed the same check (1.6 eV off, no better than no change), and oxynitrides, the interface's own dipole and the other properties are unchecked.", "properties": {"barrier for holes": {"bar": "missed, with an error in a change of 0.63 eV, where 0.5 was allowed and predicting no change gives 1.03", "least_change_taken_as_resolved": "0.65 eV"}}, "failed": {"barrier for electrons": "an error in a change of 1.63 eV, against a bar of 0.50 and 1.60 for predicting no change"}}, "known_limit": "Against 12 measured cases on GaN and SiC, ten of this method's conduction edges were within about 0.8 eV, as often high as low. MgO's was about 3 eV too low, and that of an oxide of Al and Ti 1.5 eV too high. So a change in the barrier for electrons between insulators was no better than predicting none.", "caveats": ["By our own rule, a cell is partly crystallised if its cations' strongest Bragg peak is over half a perfect crystal's. Glassy ones have 0.15 to 0.4 of it, and some lie between.", "The hybrid's gaps of these glasses can miss those of real films by about 2 eV either way. Silica's is 9.9 eV against a measured 8.9 (Afanas'ev and Stesmans, 2000), and MgO's barriers on GaN are 2.3 eV for holes and 0.1 for electrons, against a measured 1.2 and 2.8 (Supardan and colleagues, 2019)."], "against_photoemission": "This very pair wasn't compared. In the check's Al₂O₃ on GaN, the insulator's conduction edge over the channel's valence edge is 0.13 eV above the median of 3 series of measurements (whose values span 0.8 eV), and the barrier for holes is within 0.1 eV of the median of 2 series of measurements (whose values span 0.8 eV). In the check's Al₀.₆₄Ti₀.₃₆O₁.₆₈ on GaN, the insulator's conduction edge over the channel's valence edge is 1.55 eV above one group's measured value, and the barrier for holes is 0.66 eV above one group's measured value. This design may miss by another amount.", "quench_ps": 13.8, "partly_crystallised": false, "strongest_bragg_peak_of_the_cations": 0.226, "barriers_ev": {"electrons": 3.878, "holes": 2.029}, "r2scan_gap_at_one_k_point_ev": 1.543, "largest_force_left_ev_angstrom": 0.022, "structure_from_learned_potential": {"lattice_angstrom": [[9.567, 5.524, 0.0], [-9.567, 5.524, 0.0], [0.0, 0.0, 47.619]], "sites_fractional": [["Ga", 0.9918, 0.5037, 0.5913], ["Ga", 0.1707, 0.8359, 0.5902], ["Ga", 0.9986, 0.0043, 0.5879], ["Ga", 0.1627, 0.3388, 0.5914], ["Ga", 0.3324, 0.6692, 0.5878], ["Ga", 0.3322, 0.17, 0.589], ["Ga", 0.4974, 0.5035, 0.5904], ["Ga", 0.6668, 0.8382, 0.5853], ["Ga", 0.498, 0.0033, 0.5871], ["Ga", 0.6597, 0.3389, 0.5903], ["Ga", 0.8291, 0.6676, 0.5906], ["Ga", 0.829, 0.168, 0.5872], ["N", 0.162, 0.6658, 0.5759], ["N", 0.3305, 0.0021, 0.5746], ["N", 0.1639, 0.1735, 0.5768], ["N", 0.3277, 0.4996, 0.5766], ["N", 0.5, 0.8361, 0.5741], ["N", 0.4968, 0.339, 0.5752], ["N", 0.6666, 0.6705, 0.5752], ["N", 0.8333, 0.0038, 0.5734], ["N", 0.6639, 0.173, 0.5761], ["N", 0.8266, 0.5025, 0.5755], ["N", 0.0007, 0.835, 0.578], ["N", 0.9976, 0.3371, 0.5772], ["Ga", 0.1653, 0.6662, 0.5351], ["Ga", 0.3323, 0.0001, 0.5344], ["Ga", 0.167, 0.1685, 0.5352], ["Ga", 0.3328, 0.4994, 0.5352], ["Ga", 0.4998, 0.8335, 0.5337], ["Ga", 0.5002, 0.3344, 0.5349], ["Ga", 0.6668, 0.666, 0.5346], ["Ga", 0.8336, 0.0005, 0.5334], ["Ga", 0.6661, 0.1682, 0.5348], ["Ga", 0.8323, 0.5001, 0.5351], ["Ga", 0.0, 0.8326, 0.5356], ["Ga", 0.0008, 0.3348, 0.5354], ["N", 0.0, 0.5, 0.5212], ["N", 0.1667, 0.8333, 0.5212], ["N", 0.0, 0.0, 0.5212], ["N", 0.1667, 0.3333, 0.5212], ["N", 0.3333, 0.6667, 0.5212], ["N", 0.3333, 0.1667, 0.5212], ["N", 0.5, 0.5, 0.5212], ["N", 0.6667, 0.8333, 0.5212], ["N", 0.5, 0.0, 0.5212], ["N", 0.6667, 0.3333, 0.5212], ["N", 0.8333, 0.6667, 0.5212], ["N", 0.8333, 0.1667, 0.5212], ["Ga", 0.0, 0.5, 0.4801], ["Ga", 0.1667, 0.8333, 0.4801], ["Ga", 0.0, 0.0, 0.4801], ["Ga", 0.1667, 0.3333, 0.4801], ["Ga", 0.3333, 0.6667, 0.4801], ["Ga", 0.3333, 0.1667, 0.4801], ["Ga", 0.5, 0.5, 0.4801], ["Ga", 0.6667, 0.8333, 0.4801], ["Ga", 0.5, 0.0, 0.4801], ["Ga", 0.6667, 0.3333, 0.4801], ["Ga", 0.8333, 0.6667, 0.4801], ["Ga", 0.8333, 0.1667, 0.4801], ["N", 0.1667, 0.6667, 0.4667], ["N", 0.3333, 1.0, 0.4667], ["N", 0.1667, 0.1667, 0.4667], ["N", 0.3333, 0.5, 0.4667], ["N", 0.5, 0.8333, 0.4667], ["N", 0.5, 0.3333, 0.4667], ["N", 0.6667, 0.6667, 0.4667], ["N", 0.8333, 1.0, 0.4667], ["N", 0.6667, 0.1667, 0.4667], ["N", 0.8333, 0.5, 0.4667], ["N", 0.0, 0.8333, 0.4667], ["N", 1.0, 0.3333, 0.4667], ["Ga", 0.1667, 0.6667, 0.4256], ["Ga", 0.3333, 1.0, 0.4256], ["Ga", 0.1667, 0.1667, 0.4256], ["Ga", 0.3333, 0.5, 0.4256], ["Ga", 0.5, 0.8333, 0.4256], ["Ga", 0.5, 0.3333, 0.4256], ["Ga", 0.6667, 0.6667, 0.4256], ["Ga", 0.8333, 1.0, 0.4256], ["Ga", 0.6667, 0.1667, 0.4256], ["Ga", 0.8333, 0.5, 0.4256], ["Ga", 0.0, 0.8333, 0.4256], ["Ga", 1.0, 0.3333, 0.4256], ["N", 0.0, 0.5, 0.4121], ["N", 0.1667, 0.8333, 0.4121], ["N", 0.0, 0.0, 0.4121], ["N", 0.1667, 0.3333, 0.4121], ["N", 0.3333, 0.6667, 0.4121], ["N", 0.3333, 0.1667, 0.4121], ["N", 0.5, 0.5, 0.4121], ["N", 0.6667, 0.8333, 0.4121], ["N", 0.5, 0.0, 0.4121], ["N", 0.6667, 0.3333, 0.4121], ["N", 0.8333, 0.6667, 0.4121], ["N", 0.8333, 0.1667, 0.4121], ["Ga", 0.0, 0.5, 0.371], ["Ga", 0.1667, 0.8333, 0.371], ["Ga", 0.0, 0.0, 0.371], ["Ga", 0.1667, 0.3333, 0.371], ["Ga", 0.3333, 0.6667, 0.371], ["Ga", 0.3333, 0.1667, 0.371], ["Ga", 0.5, 0.5, 0.371], ["Ga", 0.6667, 0.8333, 0.371], ["Ga", 0.5, 0.0, 0.371], ["Ga", 0.6667, 0.3333, 0.371], ["Ga", 0.8333, 0.6667, 0.371], ["Ga", 0.8333, 0.1667, 0.371], ["N", 0.1667, 0.6667, 0.3576], ["N", 0.3333, 1.0, 0.3576], ["N", 0.1667, 0.1667, 0.3576], ["N", 0.3333, 0.5, 0.3576], ["N", 0.5, 0.8333, 0.3576], ["N", 0.5, 0.3333, 0.3576], ["N", 0.6667, 0.6667, 0.3576], ["N", 0.8333, 1.0, 0.3576], ["N", 0.6667, 0.1667, 0.3576], ["N", 0.8333, 0.5, 0.3576], ["N", 0.0, 0.8333, 0.3576], ["N", 1.0, 0.3333, 0.3576], ["H", 0.3333, 1.0, 0.3362], ["H", 0.1667, 0.1667, 0.3362], ["H", 0.3333, 0.5, 0.3362], ["H", 0.5, 0.8333, 0.3362], ["H", 0.6667, 0.6667, 0.3362], ["H", 0.6667, 0.1667, 0.3362], ["H", 0.8333, 0.5, 0.3362], ["H", 0.0, 0.8333, 0.3362], ["H", 1.0, 0.3333, 0.3362], ["Ga", 0.9984, 0.4951, 0.0001], ["Ga", 0.1702, 0.8316, 0.9996], ["Ga", 0.0095, 0.0044, 0.0005], ["Ga", 0.1702, 0.3298, 0.0003], ["Ga", 0.3359, 0.6664, 0.0012], ["Ga", 0.3364, 0.1665, 0.0022], ["Ga", 0.5037, 0.4979, 0.0005], ["Ga", 0.6705, 0.8362, 0.9991], ["Ga", 0.5012, 0.9983, 0.0011], ["Ga", 0.6691, 0.3303, 0.0025], ["Ga", 0.8314, 0.6623, 0.0002], ["Ga", 0.836, 0.1657, 0.001], ["N", 0.165, 0.6621, 0.0133], ["N", 0.334, 0.9981, 0.0141], ["N", 0.1712, 0.1678, 0.0159], ["N", 0.3368, 0.4994, 0.0126], ["N", 0.5047, 0.8327, 0.0139], ["N", 0.5039, 0.3329, 0.0143], ["N", 0.668, 0.6692, 0.0131], ["N", 0.8385, 0.9996, 0.0126], ["N", 0.667, 0.1613, 0.0147], ["N", 0.8353, 0.5001, 0.0144], ["N", 0.0012, 0.8305, 0.0116], ["N", 0.0048, 0.3321, 0.0137], ["Ga", 0.166, 0.6658, 0.0544], ["Ga", 0.3333, 0.9997, 0.0548], ["Ga", 0.1671, 0.1671, 0.0555], ["Ga", 0.3336, 0.4996, 0.0543], ["Ga", 0.5012, 0.8335, 0.0546], ["Ga", 0.5004, 0.3333, 0.055], ["Ga", 0.6669, 0.6675, 0.0543], ["Ga", 0.834, 0.9999, 0.0542], ["Ga", 0.6664, 0.1655, 0.0551], ["Ga", 0.8341, 0.5004, 0.0549], ["Ga", 0.0005, 0.833, 0.0539], ["Ga", 0.0011, 0.3334, 0.0545], ["N", 0.0, 0.5, 0.068], ["N", 0.1667, 0.8333, 0.068], ["N", 0.0, 0.0, 0.068], ["N", 0.1667, 0.3333, 0.068], ["N", 0.3333, 0.6667, 0.068], ["N", 0.3333, 0.1667, 0.068], ["N", 0.5, 0.5, 0.068], ["N", 0.6667, 0.8333, 0.068], ["N", 0.5, 0.0, 0.068], ["N", 0.6667, 0.3333, 0.068], ["N", 0.8333, 0.6667, 0.068], ["N", 0.8333, 0.1667, 0.068], ["Ga", 0.0, 0.5, 0.1091], ["Ga", 0.1667, 0.8333, 0.1091], ["Ga", 0.0, 0.0, 0.1091], ["Ga", 0.1667, 0.3333, 0.1091], ["Ga", 0.3333, 0.6667, 0.1091], ["Ga", 0.3333, 0.1667, 0.1091], ["Ga", 0.5, 0.5, 0.1091], ["Ga", 0.6667, 0.8333, 0.1091], ["Ga", 0.5, 0.0, 0.1091], ["Ga", 0.6667, 0.3333, 0.1091], ["Ga", 0.8333, 0.6667, 0.1091], ["Ga", 0.8333, 0.1667, 0.1091], ["N", 0.1667, 0.6667, 0.1225], ["N", 0.3333, 1.0, 0.1225], ["N", 0.1667, 0.1667, 0.1225], ["N", 0.3333, 0.5, 0.1225], ["N", 0.5, 0.8333, 0.1225], ["N", 0.5, 0.3333, 0.1225], ["N", 0.6667, 0.6667, 0.1225], ["N", 0.8333, 1.0, 0.1225], ["N", 0.6667, 0.1667, 0.1225], ["N", 0.8333, 0.5, 0.1225], ["N", 0.0, 0.8333, 0.1225], ["N", 1.0, 0.3333, 0.1225], ["Ga", 0.1667, 0.6667, 0.1636], ["Ga", 0.3333, 1.0, 0.1636], ["Ga", 0.1667, 0.1667, 0.1636], ["Ga", 0.3333, 0.5, 0.1636], ["Ga", 0.5, 0.8333, 0.1636], ["Ga", 0.5, 0.3333, 0.1636], ["Ga", 0.6667, 0.6667, 0.1636], ["Ga", 0.8333, 1.0, 0.1636], ["Ga", 0.6667, 0.1667, 0.1636], ["Ga", 0.8333, 0.5, 0.1636], ["Ga", 0.0, 0.8333, 0.1636], ["Ga", 1.0, 0.3333, 0.1636], ["N", 0.0, 0.5, 0.1771], ["N", 0.1667, 0.8333, 0.1771], ["N", 0.0, 0.0, 0.1771], ["N", 0.1667, 0.3333, 0.1771], ["N", 0.3333, 0.6667, 0.1771], ["N", 0.3333, 0.1667, 0.1771], ["N", 0.5, 0.5, 0.1771], ["N", 0.6667, 0.8333, 0.1771], ["N", 0.5, 0.0, 0.1771], ["N", 0.6667, 0.3333, 0.1771], ["N", 0.8333, 0.6667, 0.1771], ["N", 0.8333, 0.1667, 0.1771], ["Ga", 0.0, 0.5, 0.2182], ["Ga", 0.1667, 0.8333, 0.2182], ["Ga", 0.0, 0.0, 0.2182], ["Ga", 0.1667, 0.3333, 0.2182], ["Ga", 0.3333, 0.6667, 0.2182], ["Ga", 0.3333, 0.1667, 0.2182], ["Ga", 0.5, 0.5, 0.2182], ["Ga", 0.6667, 0.8333, 0.2182], ["Ga", 0.5, 0.0, 0.2182], ["Ga", 0.6667, 0.3333, 0.2182], ["Ga", 0.8333, 0.6667, 0.2182], ["Ga", 0.8333, 0.1667, 0.2182], ["N", 0.1667, 0.6667, 0.2316], ["N", 0.3333, 1.0, 0.2316], ["N", 0.1667, 0.1667, 0.2316], ["N", 0.3333, 0.5, 0.2316], ["N", 0.5, 0.8333, 0.2316], ["N", 0.5, 0.3333, 0.2316], ["N", 0.6667, 0.6667, 0.2316], ["N", 0.8333, 1.0, 0.2316], ["N", 0.6667, 0.1667, 0.2316], ["N", 0.8333, 0.5, 0.2316], ["N", 0.0, 0.8333, 0.2316], ["N", 1.0, 0.3333, 0.2316], ["H", 0.3333, 1.0, 0.253], ["H", 0.1667, 0.1667, 0.253], ["H", 0.3333, 0.5, 0.253], ["H", 0.5, 0.8333, 0.253], ["H", 0.6667, 0.6667, 0.253], ["H", 0.6667, 0.1667, 0.253], ["H", 0.8333, 0.5, 0.253], ["H", 0.0, 0.8333, 0.253], ["H", 1.0, 0.3333, 0.253], ["O", 0.3371, 0.1743, 0.867], ["O", 0.5307, 0.4891, 0.9622], ["O", 0.1912, 0.308, 0.9621], ["P", 0.7833, 0.5799, 0.7718], ["P", 0.684, 0.842, 0.8751], ["Al", 0.0221, 0.8759, 0.7983], ["P", 0.1269, 0.6732, 0.8066], ["O", 0.8905, 0.8923, 0.9289], ["O", 0.6788, 0.6069, 0.7117], ["O", 0.6448, 0.3573, 0.6293], ["P", 0.3625, 0.5679, 0.7413], ["Al", 0.5387, 0.5747, 0.8491], ["O", 0.2122, 0.5026, 0.7512], ["Al", 0.5843, 0.2941, 0.7947], ["O", 0.1529, 0.3708, 0.6334], ["O", 0.2681, 0.22, 0.723], ["O", 0.9248, 0.3266, 0.7751], ["P", 0.2492, 0.2377, 0.6898], ["Al", 0.6106, 0.7076, 0.7852], ["O", 0.8774, 0.8304, 0.6915], ["O", 0.6614, 0.6037, 0.7651], ["O", 0.9787, 0.9985, 0.7332], ["O", 0.2547, 0.777, 0.7195], ["O", 0.0388, 0.5798, 0.8306], ["O", 0.8233, 0.1289, 0.808], ["P", 0.7955, 0.1861, 0.7808], ["O", 0.231, 0.9378, 0.9013], ["O", 0.8669, 0.5067, 0.8791], ["O", 0.7197, 0.9492, 0.8526], ["O", 0.7557, 0.2217, 0.7026], ["O", 0.9703, 0.0182, 0.6262], ["O", 0.3561, 0.8229, 0.92], ["Al", 0.6553, 0.6795, 0.641], ["O", 0.3409, 0.1762, 0.6258], ["Al", 0.0182, 0.6258, 0.865], ["Al", 0.479, 0.2452, 0.6483], ["O", 0.3286, 0.1801, 0.9637], ["O", 0.8022, 0.7991, 0.8735], ["O", 0.9296, 0.9021, 0.8282], ["O", 0.3508, 0.7089, 0.6255], ["O", 0.5042, 0.424, 0.8645], ["O", 0.2045, 0.3545, 0.686], ["Al", 0.952, 0.0187, 0.6954], ["P", 0.2942, 0.8486, 0.8906], ["O", 0.704, 0.8407, 0.7232], ["Al", 0.5766, 0.1732, 0.703], ["O", 0.6846, 0.8674, 0.9596], ["O", 0.9025, 0.717, 0.7826], ["O", 0.6854, 0.8946, 0.9056], ["P", 0.6615, 0.5588, 0.9439], ["P", 0.3422, 0.8286, 0.952], ["Al", 0.4111, 0.7936, 0.7872], ["O", 0.829, 0.5325, 0.745], ["O", 0.795, 0.6487, 0.6302], ["O", 0.8352, 0.0154, 0.6682], ["O", 0.1904, 0.5569, 0.6712], ["O", 0.9551, 0.4523, 0.9622], ["O", 0.5653, 0.8468, 0.8041], ["O", 0.4146, 0.4668, 0.7408], ["O", 0.3902, 0.6413, 0.7132], ["P", 0.3541, 0.8421, 0.6367], ["P", 0.7233, 0.7505, 0.7003], ["O", 0.8056, 0.3088, 0.9208], ["O", 0.2063, 0.8241, 0.9614], ["P", 0.7425, 0.8413, 0.9325], ["O", 0.3622, 0.8857, 0.7655], ["O", 0.9515, 0.5019, 0.6276], ["O", 0.7952, 0.6317, 0.9617], ["P", 0.4891, 0.2765, 0.8599], ["O", 0.5163, 0.1495, 0.6703], ["Al", 0.2081, 0.0761, 0.8916], ["P", 0.911, 0.2824, 0.7023], ["P", 0.8336, 0.0064, 0.6367], ["Al", 0.7382, 0.4878, 0.7117], ["O", 0.218, 0.84, 0.6283], ["O", 0.7727, 0.0844, 0.7566], ["O", 0.3442, 0.6982, 0.963], ["O", 0.1066, 0.0326, 0.7818], ["O", 0.1258, 0.0995, 0.6813], ["O", 0.6478, 0.6765, 0.9272], ["P", 0.3321, 0.9159, 0.7356], ["P", 0.1959, 0.1765, 0.952], ["O", 0.7353, 0.4646, 0.794], ["O", 0.6916, 0.3133, 0.9649], ["O", 0.1386, 0.8175, 0.809], ["O", 0.5874, 0.2653, 0.8807], ["O", 0.5246, 0.2615, 0.8299], ["O", 0.9524, 0.1764, 0.7105], ["Al", 0.1454, 0.0575, 0.7471], ["O", 0.663, 0.1946, 0.7845], ["O", 0.664, 0.4648, 0.9217], ["O", 0.045, 0.0153, 0.8742], ["O", 0.4102, 0.9136, 0.8707], ["O", 0.7773, 0.8729, 0.7834], ["O", 0.4728, 0.0215, 0.7231], ["O", 0.8314, 0.1887, 0.9627], ["O", 0.71, 0.8561, 0.6259], ["Al", 0.302, 0.7029, 0.692], ["O", 0.4515, 0.2674, 0.7725], ["O", 0.274, 0.6917, 0.8094], ["O", 0.0077, 0.7803, 0.8614], ["O", 0.9838, 0.4162, 0.7199], ["O", 0.3702, 0.8397, 0.6685], ["O", 0.2326, 0.9724, 0.7365], ["O", 0.549, 0.7036, 0.8717], ["Al", 0.4482, 0.3284, 0.7402], ["O", 0.069, 0.607, 0.7778], ["P", 0.8226, 0.3164, 0.9522], ["Al", 0.8186, 0.9554, 0.7498], ["Al", 0.8099, 0.4984, 0.644], ["O", 0.0675, 0.0461, 0.9639], ["O", 0.5812, 0.3245, 0.7198], ["Al", 0.739, 0.951, 0.8142], ["O", 0.1756, 0.6997, 0.8841], ["O", 0.3883, 0.2972, 0.6761], ["O", 0.4694, 0.9638, 0.9628], ["O", 0.9734, 0.3274, 0.6709], ["O", 0.8032, 0.4874, 0.6798], ["O", 0.5736, 0.6146, 0.816], ["O", 0.6297, 0.7269, 0.6747], ["O", 0.4828, 0.9733, 0.6253], ["Al", 0.7369, 0.3893, 0.8989], ["Al", 0.0377, 0.4702, 0.755], ["O", 0.4529, 0.6802, 0.7649], ["P", 0.9548, 0.8794, 0.859], ["P", 0.1338, 0.407, 0.6628], ["O", 0.8044, 0.1174, 0.6249], ["O", 0.2013, 0.173, 0.9202], ["O", 0.506, 0.5473, 0.6269]]}, "structure_after_r2scan": {"lattice_angstrom": [[9.567, 5.524, 0.0], [-9.567, 5.524, 0.0], [0.0, 0.0, 47.619]], "sites_fractional": [["Ga", 0.9933, 0.5032, 0.5913], ["Ga", 0.1721, 0.8351, 0.5904], ["Ga", 0.0, 0.0038, 0.5878], ["Ga", 0.1642, 0.3383, 0.5916], ["Ga", 0.3331, 0.6683, 0.5876], ["Ga", 0.3344, 0.1695, 0.5889], ["Ga", 0.4987, 0.5033, 0.5902], ["Ga", 0.668, 0.8376, 0.5854], ["Ga", 0.4982, 0.0016, 0.5875], ["Ga", 0.6612, 0.3389, 0.5902], ["Ga", 0.8303, 0.6666, 0.5906], ["Ga", 0.8298, 0.1673, 0.5874], ["N", 0.1631, 0.6655, 0.5759], ["N", 0.3316, 0.001, 0.5747], ["N", 0.1657, 0.173, 0.5769], ["N", 0.3287, 0.4991, 0.5765], ["N", 0.5013, 0.8354, 0.5742], ["N", 0.4984, 0.3389, 0.5751], ["N", 0.6683, 0.6706, 0.5752], ["N", 0.8342, 0.0033, 0.5734], ["N", 0.6643, 0.1718, 0.5764], ["N", 0.8281, 0.5021, 0.5755], ["N", 0.002, 0.8345, 0.5781], ["N", 0.9987, 0.3363, 0.5774], ["Ga", 0.1653, 0.6663, 0.5352], ["Ga", 0.3325, 0.9999, 0.5345], ["Ga", 0.1673, 0.1687, 0.5353], ["Ga", 0.3327, 0.4992, 0.5352], ["Ga", 0.5, 0.8335, 0.5338], ["Ga", 0.5004, 0.3345, 0.5349], ["Ga", 0.6671, 0.6662, 0.5346], ["Ga", 0.8336, 0.0004, 0.5335], ["Ga", 0.666, 0.168, 0.5349], ["Ga", 0.8324, 0.5001, 0.5351], ["Ga", 0.0003, 0.8325, 0.5357], ["Ga", 0.001, 0.3348, 0.5356], ["N", 0.0, 0.5, 0.5212], ["N", 0.1667, 0.8333, 0.5212], ["N", 0.0, 0.0, 0.5212], ["N", 0.1667, 0.3333, 0.5212], ["N", 0.3333, 0.6667, 0.5212], ["N", 0.3333, 0.1667, 0.5212], ["N", 0.5, 0.5, 0.5212], ["N", 0.6667, 0.8333, 0.5212], ["N", 0.5, 0.0, 0.5212], ["N", 0.6667, 0.3333, 0.5212], ["N", 0.8333, 0.6667, 0.5212], ["N", 0.8333, 0.1667, 0.5212], ["Ga", 0.0, 0.5, 0.4801], ["Ga", 0.1667, 0.8333, 0.4801], ["Ga", 0.0, 0.0, 0.4801], ["Ga", 0.1667, 0.3333, 0.4801], ["Ga", 0.3333, 0.6667, 0.4801], ["Ga", 0.3333, 0.1667, 0.4801], ["Ga", 0.5, 0.5, 0.4801], ["Ga", 0.6667, 0.8333, 0.4801], ["Ga", 0.5, 0.0, 0.4801], ["Ga", 0.6667, 0.3333, 0.4801], ["Ga", 0.8333, 0.6667, 0.4801], ["Ga", 0.8333, 0.1667, 0.4801], ["N", 0.1667, 0.6667, 0.4667], ["N", 0.3333, 1.0, 0.4667], ["N", 0.1667, 0.1667, 0.4667], ["N", 0.3333, 0.5, 0.4667], ["N", 0.5, 0.8333, 0.4667], ["N", 0.5, 0.3333, 0.4667], ["N", 0.6667, 0.6667, 0.4667], ["N", 0.8333, 1.0, 0.4667], ["N", 0.6667, 0.1667, 0.4667], ["N", 0.8333, 0.5, 0.4667], ["N", 0.0, 0.8333, 0.4667], ["N", 1.0, 0.3333, 0.4667], ["Ga", 0.1667, 0.6667, 0.4256], ["Ga", 0.3333, 1.0, 0.4256], ["Ga", 0.1667, 0.1667, 0.4256], ["Ga", 0.3333, 0.5, 0.4256], ["Ga", 0.5, 0.8333, 0.4256], ["Ga", 0.5, 0.3333, 0.4256], ["Ga", 0.6667, 0.6667, 0.4256], ["Ga", 0.8333, 1.0, 0.4256], ["Ga", 0.6667, 0.1667, 0.4256], ["Ga", 0.8333, 0.5, 0.4256], ["Ga", 0.0, 0.8333, 0.4256], ["Ga", 1.0, 0.3333, 0.4256], ["N", 0.0, 0.5, 0.4121], ["N", 0.1667, 0.8333, 0.4121], ["N", 0.0, 0.0, 0.4121], ["N", 0.1667, 0.3333, 0.4121], ["N", 0.3333, 0.6667, 0.4121], ["N", 0.3333, 0.1667, 0.4121], ["N", 0.5, 0.5, 0.4121], ["N", 0.6667, 0.8333, 0.4121], ["N", 0.5, 0.0, 0.4121], ["N", 0.6667, 0.3333, 0.4121], ["N", 0.8333, 0.6667, 0.4121], ["N", 0.8333, 0.1667, 0.4121], ["Ga", 0.0, 0.5, 0.371], ["Ga", 0.1667, 0.8333, 0.371], ["Ga", 0.0, 0.0, 0.371], ["Ga", 0.1667, 0.3333, 0.371], ["Ga", 0.3333, 0.6667, 0.371], ["Ga", 0.3333, 0.1667, 0.371], ["Ga", 0.5, 0.5, 0.371], ["Ga", 0.6667, 0.8333, 0.371], ["Ga", 0.5, 0.0, 0.371], ["Ga", 0.6667, 0.3333, 0.371], ["Ga", 0.8333, 0.6667, 0.371], ["Ga", 0.8333, 0.1667, 0.371], ["N", 0.1667, 0.6667, 0.3576], ["N", 0.3333, 1.0, 0.3576], ["N", 0.1667, 0.1667, 0.3576], ["N", 0.3333, 0.5, 0.3576], ["N", 0.5, 0.8333, 0.3576], ["N", 0.5, 0.3333, 0.3576], ["N", 0.6667, 0.6667, 0.3576], ["N", 0.8333, 1.0, 0.3576], ["N", 0.6667, 0.1667, 0.3576], ["N", 0.8333, 0.5, 0.3576], ["N", 0.0, 0.8333, 0.3576], ["N", 1.0, 0.3333, 0.3576], ["H", 0.3333, 1.0, 0.3362], ["H", 0.1667, 0.1667, 0.3362], ["H", 0.3333, 0.5, 0.3362], ["H", 0.5, 0.8333, 0.3362], ["H", 0.6667, 0.6667, 0.3362], ["H", 0.6667, 0.1667, 0.3362], ["H", 0.8333, 0.5, 0.3362], ["H", 0.0, 0.8333, 0.3362], ["H", 1.0, 0.3333, 0.3362], ["Ga", 0.9979, 0.4949, 0.9999], ["Ga", 0.1682, 0.8306, 0.9996], ["Ga", 0.0088, 0.0028, 0.0004], ["Ga", 0.1683, 0.3281, 1.0], ["Ga", 0.3343, 0.6651, 0.0011], ["Ga", 0.3358, 0.1663, 0.0018], ["Ga", 0.5037, 0.4974, 0.0001], ["Ga", 0.668, 0.8351, 0.9992], ["Ga", 0.4986, 0.9962, 0.0003], ["Ga", 0.6684, 0.3293, 0.002], ["Ga", 0.8305, 0.6615, 1.0], ["Ga", 0.8349, 0.1654, 0.0002], ["N", 0.1641, 0.6614, 0.0134], ["N", 0.3328, 0.9977, 0.0138], ["N", 0.1706, 0.167, 0.0158], ["N", 0.3359, 0.4979, 0.0122], ["N", 0.5026, 0.8318, 0.0139], ["N", 0.5037, 0.3325, 0.0141], ["N", 0.6673, 0.6687, 0.013], ["N", 0.8378, 0.9994, 0.0121], ["N", 0.6653, 0.1597, 0.0141], ["N", 0.8343, 0.4992, 0.0142], ["N", 0.9998, 0.8292, 0.0119], ["N", 0.0035, 0.3313, 0.0134], ["Ga", 0.1657, 0.6657, 0.0544], ["Ga", 0.3333, 0.9998, 0.0546], ["Ga", 0.1672, 0.1671, 0.0555], ["Ga", 0.3335, 0.4994, 0.0541], ["Ga", 0.5008, 0.8336, 0.0546], ["Ga", 0.5004, 0.3332, 0.0549], ["Ga", 0.6668, 0.6674, 0.0543], ["Ga", 0.834, 0.0001, 0.054], ["Ga", 0.6661, 0.1652, 0.0548], ["Ga", 0.8339, 0.5003, 0.0548], ["Ga", 0.0002, 0.8327, 0.0539], ["Ga", 0.0009, 0.3333, 0.0544], ["N", 0.0, 0.5, 0.068], ["N", 0.1667, 0.8333, 0.068], ["N", 0.0, 0.0, 0.068], ["N", 0.1667, 0.3333, 0.068], ["N", 0.3333, 0.6667, 0.068], ["N", 0.3333, 0.1667, 0.068], ["N", 0.5, 0.5, 0.068], ["N", 0.6667, 0.8333, 0.068], ["N", 0.5, 0.0, 0.068], ["N", 0.6667, 0.3333, 0.068], ["N", 0.8333, 0.6667, 0.068], ["N", 0.8333, 0.1667, 0.068], ["Ga", 0.0, 0.5, 0.1091], ["Ga", 0.1667, 0.8333, 0.1091], ["Ga", 0.0, 0.0, 0.1091], ["Ga", 0.1667, 0.3333, 0.1091], ["Ga", 0.3333, 0.6667, 0.1091], ["Ga", 0.3333, 0.1667, 0.1091], ["Ga", 0.5, 0.5, 0.1091], ["Ga", 0.6667, 0.8333, 0.1091], ["Ga", 0.5, 0.0, 0.1091], ["Ga", 0.6667, 0.3333, 0.1091], ["Ga", 0.8333, 0.6667, 0.1091], ["Ga", 0.8333, 0.1667, 0.1091], ["N", 0.1667, 0.6667, 0.1225], ["N", 0.3333, 1.0, 0.1225], ["N", 0.1667, 0.1667, 0.1225], ["N", 0.3333, 0.5, 0.1225], ["N", 0.5, 0.8333, 0.1225], ["N", 0.5, 0.3333, 0.1225], ["N", 0.6667, 0.6667, 0.1225], ["N", 0.8333, 1.0, 0.1225], ["N", 0.6667, 0.1667, 0.1225], ["N", 0.8333, 0.5, 0.1225], ["N", 0.0, 0.8333, 0.1225], ["N", 1.0, 0.3333, 0.1225], ["Ga", 0.1667, 0.6667, 0.1636], ["Ga", 0.3333, 1.0, 0.1636], ["Ga", 0.1667, 0.1667, 0.1636], ["Ga", 0.3333, 0.5, 0.1636], ["Ga", 0.5, 0.8333, 0.1636], ["Ga", 0.5, 0.3333, 0.1636], ["Ga", 0.6667, 0.6667, 0.1636], ["Ga", 0.8333, 1.0, 0.1636], ["Ga", 0.6667, 0.1667, 0.1636], ["Ga", 0.8333, 0.5, 0.1636], ["Ga", 0.0, 0.8333, 0.1636], ["Ga", 1.0, 0.3333, 0.1636], ["N", 0.0, 0.5, 0.1771], ["N", 0.1667, 0.8333, 0.1771], ["N", 0.0, 0.0, 0.1771], ["N", 0.1667, 0.3333, 0.1771], ["N", 0.3333, 0.6667, 0.1771], ["N", 0.3333, 0.1667, 0.1771], ["N", 0.5, 0.5, 0.1771], ["N", 0.6667, 0.8333, 0.1771], ["N", 0.5, 0.0, 0.1771], ["N", 0.6667, 0.3333, 0.1771], ["N", 0.8333, 0.6667, 0.1771], ["N", 0.8333, 0.1667, 0.1771], ["Ga", 0.0, 0.5, 0.2182], ["Ga", 0.1667, 0.8333, 0.2182], ["Ga", 0.0, 0.0, 0.2182], ["Ga", 0.1667, 0.3333, 0.2182], ["Ga", 0.3333, 0.6667, 0.2182], ["Ga", 0.3333, 0.1667, 0.2182], ["Ga", 0.5, 0.5, 0.2182], ["Ga", 0.6667, 0.8333, 0.2182], ["Ga", 0.5, 0.0, 0.2182], ["Ga", 0.6667, 0.3333, 0.2182], ["Ga", 0.8333, 0.6667, 0.2182], ["Ga", 0.8333, 0.1667, 0.2182], ["N", 0.1667, 0.6667, 0.2316], ["N", 0.3333, 1.0, 0.2316], ["N", 0.1667, 0.1667, 0.2316], ["N", 0.3333, 0.5, 0.2316], ["N", 0.5, 0.8333, 0.2316], ["N", 0.5, 0.3333, 0.2316], ["N", 0.6667, 0.6667, 0.2316], ["N", 0.8333, 1.0, 0.2316], ["N", 0.6667, 0.1667, 0.2316], ["N", 0.8333, 0.5, 0.2316], ["N", 0.0, 0.8333, 0.2316], ["N", 1.0, 0.3333, 0.2316], ["H", 0.3333, 1.0, 0.253], ["H", 0.1667, 0.1667, 0.253], ["H", 0.3333, 0.5, 0.253], ["H", 0.5, 0.8333, 0.253], ["H", 0.6667, 0.6667, 0.253], ["H", 0.6667, 0.1667, 0.253], ["H", 0.8333, 0.5, 0.253], ["H", 0.0, 0.8333, 0.253], ["H", 1.0, 0.3333, 0.253], ["O", 0.3275, 0.1605, 0.8668], ["O", 0.5332, 0.4894, 0.9619], ["O", 0.179, 0.2975, 0.9617], ["P", 0.7772, 0.5599, 0.7735], ["P", 0.67, 0.8329, 0.8755], ["Al", 0.0039, 0.8648, 0.7973], ["P", 0.1354, 0.6823, 0.8058], ["O", 0.8798, 0.909, 0.9296], ["O", 0.6867, 0.6081, 0.7128], ["O", 0.6485, 0.3592, 0.6291], ["P", 0.3655, 0.555, 0.7431], ["Al", 0.5476, 0.5688, 0.8494], ["O", 0.2153, 0.4838, 0.7532], ["Al", 0.5785, 0.268, 0.7951], ["O", 0.1556, 0.3675, 0.6343], ["O", 0.2717, 0.2079, 0.7227], ["O", 0.9253, 0.322, 0.7774], ["P", 0.2534, 0.2306, 0.6899], ["Al", 0.6232, 0.703, 0.7859], ["O", 0.8798, 0.8256, 0.6898], ["O", 0.6569, 0.586, 0.7662], ["O", 0.9868, 0.9892, 0.7319], ["O", 0.2623, 0.7766, 0.7201], ["O", 0.0454, 0.5861, 0.8296], ["O", 0.8371, 0.117, 0.8088], ["P", 0.8026, 0.1756, 0.7827], ["O", 0.2112, 0.9255, 0.902], ["O", 0.8471, 0.4969, 0.8749], ["O", 0.7068, 0.9401, 0.8532], ["O", 0.7632, 0.2196, 0.7036], ["O", 0.9719, 0.0178, 0.6259], ["O", 0.3414, 0.8134, 0.9198], ["Al", 0.6577, 0.6782, 0.6411], ["O", 0.3483, 0.1733, 0.6256], ["Al", 0.0039, 0.6193, 0.8631], ["Al", 0.4853, 0.2429, 0.6483], ["O", 0.3309, 0.1848, 0.9634], ["O", 0.7937, 0.7958, 0.8751], ["O", 0.9101, 0.9012, 0.8287], ["O", 0.3491, 0.7031, 0.6255], ["O", 0.495, 0.4091, 0.8621], ["O", 0.2106, 0.3489, 0.6866], ["Al", 0.9571, 0.0135, 0.6949], ["P", 0.2713, 0.8344, 0.891], ["O", 0.7129, 0.8433, 0.7225], ["Al", 0.585, 0.1734, 0.7025], ["O", 0.6646, 0.8583, 0.9599], ["O", 0.8939, 0.6911, 0.7868], ["O", 0.6643, 0.8845, 0.9059], ["P", 0.6639, 0.5605, 0.9436], ["P", 0.333, 0.8222, 0.9517], ["Al", 0.4263, 0.7912, 0.7881], ["O", 0.8291, 0.5237, 0.7461], ["O", 0.7972, 0.648, 0.6302], ["O", 0.8392, 0.0142, 0.6683], ["O", 0.1985, 0.5533, 0.6724], ["O", 0.9564, 0.4541, 0.9618], ["O", 0.5852, 0.8417, 0.8029], ["O", 0.4183, 0.4548, 0.7405], ["O", 0.3908, 0.6339, 0.7156], ["P", 0.3538, 0.8361, 0.6371], ["P", 0.7282, 0.7485, 0.7001], ["O", 0.8092, 0.3157, 0.9201], ["O", 0.1981, 0.8191, 0.9614], ["P", 0.7296, 0.8422, 0.9328], ["O", 0.3886, 0.8852, 0.7648], ["O", 0.9537, 0.502, 0.6276], ["O", 0.7975, 0.6346, 0.9613], ["P", 0.4799, 0.2608, 0.8597], ["O", 0.5313, 0.1514, 0.6694], ["Al", 0.1986, 0.0683, 0.8916], ["P", 0.918, 0.278, 0.7037], ["P", 0.8358, 0.0058, 0.6369], ["Al", 0.7426, 0.4863, 0.7125], ["O", 0.2188, 0.8363, 0.6285], ["O", 0.7866, 0.0817, 0.7574], ["O", 0.3363, 0.6926, 0.9628], ["O", 0.0939, 0.0252, 0.7819], ["O", 0.1301, 0.095, 0.6802], ["O", 0.6496, 0.6774, 0.9269], ["P", 0.3422, 0.9138, 0.7365], ["P", 0.1934, 0.1712, 0.9518], ["O", 0.7254, 0.439, 0.7942], ["O", 0.6921, 0.3164, 0.9642], ["O", 0.137, 0.8218, 0.8067], ["O", 0.5769, 0.2543, 0.8816], ["O", 0.5153, 0.2377, 0.8302], ["O", 0.958, 0.1699, 0.711], ["Al", 0.1492, 0.0499, 0.748], ["O", 0.6647, 0.1734, 0.787], ["O", 0.667, 0.4686, 0.9209], ["O", 0.0366, 0.0099, 0.874], ["O", 0.3814, 0.8953, 0.8698], ["O", 0.7951, 0.8636, 0.7819], ["O", 0.4742, 0.0234, 0.722], ["O", 0.8303, 0.1903, 0.9619], ["O", 0.7123, 0.8552, 0.6261], ["Al", 0.3084, 0.6989, 0.6934], ["O", 0.4495, 0.2455, 0.772], ["O", 0.2847, 0.7076, 0.8102], ["O", 0.9929, 0.7741, 0.8582], ["O", 0.9909, 0.4096, 0.7219], ["O", 0.3707, 0.8323, 0.6688], ["O", 0.2386, 0.9637, 0.7408], ["O", 0.5401, 0.69, 0.8719], ["Al", 0.4507, 0.3161, 0.7405], ["O", 0.0847, 0.6096, 0.7771], ["P", 0.8235, 0.3197, 0.9516], ["Al", 0.8305, 0.9531, 0.7494], ["Al", 0.8131, 0.4981, 0.6444], ["O", 0.0721, 0.0355, 0.964], ["O", 0.5858, 0.3219, 0.7196], ["Al", 0.7596, 0.9387, 0.8154], ["O", 0.1487, 0.686, 0.8858], ["O", 0.392, 0.2902, 0.676], ["O", 0.4611, 0.9583, 0.9621], ["O", 0.9797, 0.3257, 0.6723], ["O", 0.8056, 0.4874, 0.6801], ["O", 0.6168, 0.6334, 0.8189], ["O", 0.63, 0.7202, 0.6751], ["O", 0.4825, 0.967, 0.6254], ["Al", 0.7303, 0.385, 0.8977], ["Al", 0.045, 0.4614, 0.7572], ["O", 0.4554, 0.6632, 0.7672], ["P", 0.9415, 0.8747, 0.8593], ["P", 0.1398, 0.4032, 0.6639], ["O", 0.8065, 0.1164, 0.625], ["O", 0.1973, 0.168, 0.92], ["O", 0.5088, 0.5477, 0.6266]]}, "definitions": "The barrier for holes is the channel's valence edge less the insulator's, and that for electrons is the insulator's conduction edge less the channel's. By our own rule, the glass's valence edge passes over one filled level for every 20 anions, which in oxides usually puts it 0.2 to 0.7 eV under the highest, and with nitrogen can put it further. Its conduction edge passes over up to as many empty levels that are spread over fewer than ten atoms.", "run_times": ["r²SCAN and HSE06 on the channel's crystal (4 atoms): 11 s on 16 vCPUs (Intel Xeon).", "melt, quench and vibrations of the glass with PET-MAD, 6 runs (114 atoms): 1,860 to 2,666 s each on 4 vCPUs (AMD EPYC, Intel Xeon).", "r²SCAN relaxation of the glass in the DFT code, 6 runs (114 atoms): 264 to 468 s each on 16 vCPUs (AMD EPYC, Intel Xeon).", "levels of the glass in the DFT code, once with HSE06 and twice with dielectric-dependent PBE0, 6 runs (114 atoms): 201 to 422 s each on 16 vCPUs (AMD EPYC).", "melt and quench of the insulator on the channel with PET-MAD, 10 runs (297 atoms): 1,258 to 1,915 s each on 16 vCPUs (AMD EPYC).", "r²SCAN relaxation of the stack in the DFT code, 10 runs (387 atoms): 338 to 1,121 s each on 16 vCPUs (AMD EPYC, Intel Xeon)."]}